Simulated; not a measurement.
{"formula": "Sn2As2Te5", "space_group": "P-3m1", "property": "one free layer's structure and bands, and the energy to peel it off the crystal", "method": {"name": "r²SCAN+rVV10, with HSE06 for the gap that is marked so", "program": "dft", "known_error": "In our tests its exfoliation energies lay within the wide scatter of measurements for three crystals and 35% under the one measurement for a fourth, the gaps of 11 monolayers were on average a fifth narrower than tunnelling spectra give on a substrate (which itself narrows them), and the ionisation energies of three dichalcogenides were within 0.15 eV of the usual values on a substrate, so that with the narrow gaps their affinities came out 0.4 to 0.6 eV too large, while wide-gap BN's ionisation energy was 1.5 eV too small. Those tests were all without HSE06."}, "notes": ["The layer's other figures leave out spin–orbit coupling.", "The shortest contact between the crystal's layers is Te–Te.", "The layer was relaxed with about 14 Å of vacuum between its images, keeping its symmetry, and wasn't tested for distortions or unstable vibrations. Its cell is converged to about 0.3% by its stress, with any steps made between relaxations in fixed cells.", "The space group and the ground state are the bulk crystal's, as are the sizes of the errors in the later notes, though their warnings about the method hold for the layer too.", "The remaining notes are on the crystal's structure and ground state.", "With spin–orbit coupling a gap in r²SCAN+rVV10 is usually too narrow, so it needn't be nearer the real one than the gap without."], "caution": "Some of these results are doubtful; see the notes after them.", "values": {"exfoliation_energy_meV_per_Å2": 21.2, "exfoliation_energy_meV_per_atom": 37, "layer_band_gap_eV": 0.28, "layer_gap_is_direct": null, "layer_least_direct_gap_eV": 0.33, "layer_least_direct_gap_at": "a point 0.1 of the way from Γ to K", "layer_band_gap_hse06_eV": 0.41, "layer_band_gap_with_spin_orbit_eV": 0.19, "layer_ionisation_energy_eV": 4.6, "layer_electron_affinity_eV": 4.32, "layer_magnetic_order": "none", "layer_thickness_between_outermost_nuclei_Å": 14.35, "layer_strain_when_freed_percent": -0.7, "layer_spacing_in_the_crystal_Å": 17.03, "shortest_contact_between_layers_Å": 3.69}, "structure": {"free_layer": {"layer_group_in_its_standard_setting": "p-3m1", "cell": {"a": 4.209, "b": 4.209, "gamma": 120.0}, "columns": ["element", "x", "y", "height_Å"], "atoms": [["Sn", 0.3333, 0.6667, -1.965], ["Sn", 0.6667, 0.3333, 1.965], ["As", 0.0, 0.0, -5.703], ["As", 0.0, 0.0, 5.703], ["Te", 0.3333, 0.6667, -7.174], ["Te", 0.6667, 0.3333, -3.878], ["Te", 0.0, 0.0, 0.0], ["Te", 0.3333, 0.6667, 3.878], ["Te", 0.6667, 0.3333, 7.174]], "relaxed_in": "r²SCAN+rVV10"}, "bulk_crystal": {"cell": {"a": 4.239, "c": 17.031}, "sites": [["Sn", "2d", "1/3", "2/3", 0.1148], ["As", "2c", 0, 0, 0.3325], ["Te", "1a", 0, 0, 0], ["Te", "2d", "1/3", "2/3", 0.419], ["Te", "2d", "1/3", "2/3", 0.7739]], "relaxed_in": "r²SCAN+rVV10", "starting_structure": "a calculated one, made by putting other elements into a structure from the Materials Project or the Crystallography Open Database and relaxing it with the learned potential PET-OMat"}}, "ground_state": {"method": "r²SCAN+rVV10", "program": "dft", "energy_above_hull_meV_per_atom": 34, "magnetic_order": "none"}, "notes_on_the_results": {"notes": ["The layer's gap comes out indirect, with its valence top at a point 0.1 of the way from Γ to K and its conduction bottom at a point 0.2 of the way from Γ to K, but by under 0.1 eV, too little for the method to settle.", "In HSE06, by the DFT code, at the same positions and without spin–orbit coupling, the layer's gap is 0.41 eV, direct or nearly so. The crystal's gap in HSE06 is 0.29 eV.", "In the DFT code's r²SCAN+rVV10, the layer's gap is 0.19 eV with spin–orbit coupling and 0.29 eV without. The gaps alone don't show whether it has inverted the bands.", "The remaining notes are on the crystal's structure and ground state.", "In r²SCAN+rVV10, a gap as narrow as this crystal's is often half the real one, or less."]}, "run_times": {"this_property": ["r²SCAN+rVV10 single point, 7 runs (9 atoms): from 8 s (36 k-points, cell with vacuum) to 25 s (192 k-points) on 4 vCPUs (AMD EPYC), summing to 1.8 min.", "r²SCAN+rVV10 single point (9 atoms, 192 k-points): 10 s on 16 vCPUs (AMD EPYC).", "r²SCAN+rVV10 relaxation in a fixed cell, 3 runs (9 atoms, 64 k-points, cell with vacuum): from 6 s (4 steps) to 8 s (5 steps) on 16 vCPUs (AMD EPYC), summing to 22 s.", "r²SCAN+rVV10 single point with band energies, 9 runs (9 atoms, 64 k-points, cell with vacuum): from 8 s (bands at 31 k-points) to 16 s (bands at 53 k-points) on 16 vCPUs (AMD EPYC), summing to 97 s.", "r²SCAN+rVV10 single point with band energies, 2 runs (9 atoms, 64 k-points, cell with vacuum): 16 s (bands at 22 k-points) and 19 s (bands at 21 k-points) on 4 vCPUs (AMD EPYC).", "HSE06 single point with band energies, 10 runs (9 atoms): from 37 s (98 k-points, bands at 7 k-points) to 71 s (49 k-points, bands at 20 k-points, cell with vacuum) on 16 vCPUs (AMD EPYC), summing to 8.9 min.", "r²SCAN+rVV10+SOC single point with band energies, 2 runs (9 atoms, 36 k-points, cell with vacuum): 11 s (with a search for the band edges over many further k-points) and 14 s (bands at 13 k-points) on 16 vCPUs (AMD EPYC).", "Together these used 3.2 vCPU-hours."]}}